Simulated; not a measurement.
{"formula": "InVO4", "space_group": "Cmcm", "property": "the bulk modulus, at the volume where the RPA's energy is least", "method": {"name": "the RPA on the bulk modulus, starting from the crystal as relaxed in r²SCAN", "program": "VASP 6.6.1; our DFT code", "by_quantity": ["bulk modulus: RPA; Reuss's bound; only a stand-in for this quantity"], "in_general": "Exact exchange plus correlation in the random-phase approximation (RPA), on r²SCAN's orbitals, at five volumes, without vibrations. The ground state's own method gives the curve's shape. Against measurements listed by Goldzak et al. (2022) and Levämäki et al. (2014), it missed on average by 2% for seven simple insulators, 4% for ten nonmagnetic transition metals and 7% for five soft metals. r²SCAN missed by 3, 8 and 6%. VASP gives the exchange and correlation energies, or our DFT code for a soft metal, and in a check the other repeats them. Our own scripts choose the cells, combine and extrapolate the runs, and fit the curve.", "caveats": ["The error is judged from the energies' scatter and their changes with the settings, and from the error of the volume, on which a modulus depends steeply. It leaves out the RPA's own error."]}, "notes": ["VASP calculated the energy by the RPA, with exact exchange, on r²SCAN's orbitals, at 11.10, 12.27, 13.56, 14.98 and 16.56 Å³ per atom. The cell's shape changes as it does under a slight pressure in r²SCAN. At each volume, r²SCAN relaxed the atoms.", "The error is judged from the energies' scatter and their changes with the settings, and from the error of the volume, on which a modulus depends steeply. It leaves out the RPA's own error. The calculations went as far as 27 k-points."], "structure": {"cell": {"a": 5.745, "b": 8.523, "c": 6.645}, "sites": [["In", "4a", 0, 0, 0], ["V", "4c", 0, 0.3599, 0.25], ["O", "8f", 0, 0.248, 0.0458], ["O", "8g", 0.2431, 0.9752, 0.25]], "relaxed_in": "r²SCAN", "starting_structure": "a measured one from the Crystallography Open Database"}, "values": {"bulk_modulus_by_the_RPA_in_GPa": "83 (Reuss's bound; only a stand-in for this quantity)"}, "notes_on_the_results": {"notes": ["Bulk modulus by the RPA: 83 ± 6 GPa, at zero pressure and without vibrations. That is at 13.51 Å³ per atom, where its energy is least.", "From the same cells r²SCAN gives 81 GPa, at its own 13.56 Å³ per atom. The two methods' own moduli differ by no more than the error, so this doesn't settle which is the larger.", "Both methods' values here are for a cell whose shape is free, which is Reuss's bound. This crystal yields unevenly, so in r²SCAN Hill's mean, which a ground state's stiffness gives, is about 8% higher. That difference comes from the definition, and not from the method.", "At those volumes the RPA's energy lies 142, 29, 0, 40 and 143 meV per atom above the lowest of them, and r²SCAN's figures are 141, 34, 0, 34 and 139.", "r²SCAN's curve is scaled and tilted to fit the RPA's energies, which scatter about it by 3.5 meV per atom. The symmetry is kept, so nothing here tests whether the crystal is stable."], "on_the_method": {"uncertainty_of_the_calculation": {"bulk modulus": "5.3 GPa"}}}, "run_times": {"this_calculation": ["Our DFT code, r²SCAN relaxation in a fixed cell, 8 runs (12 atoms, 240 k-points): from 4 s (1 step) to 55 s (6 steps) on 16 vCPUs, summing to 3.2 min."]}}